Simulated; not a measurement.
{"formula": "YCoGa4", "space_group": "Pmma", "property": "electric field gradients and quadrupole couplings", "method": {"name": "r²SCAN", "program": "dft", "known_error": "In our tests on 74 crystals, 83 quadrupole couplings of various elements lay typically 10% from the measured ones, and within 25% four times in five, though small ones can be far off."}, "notes": ["The gradients are for atoms at rest. Vzz is the tensor's principal value of largest size. A coupling is the size of eQVzz/h, for the isotope's tabulated quadrupole moment Q (Stone, IAEA, INDC(NDS)-0833, 2021). A site's number counts its element's sites in the structure's order.", "The remaining notes are on the crystal's structure and ground state.", "r²SCAN puts the magnetic metals Cr, Fe and Co too low in energy beside many of their compounds, so one that has been made can seem unstable, most of all where that element is among its competing phases."], "caution": "Some of these results are doubtful; see the notes after them.", "values": {"sites": {"Y": {"Vzz_1e21_V_per_m2": 5.1, "asymmetry": 0.44}, "Co": {"Vzz_1e21_V_per_m2": -1.99, "asymmetry": 0.84, "isotope": "59Co", "quadrupole_coupling_size_MHz": 20.2, "highest_NQR_line_MHz": 4.01}, "Ga1": {"Vzz_1e21_V_per_m2": -14.1, "asymmetry": 0.15, "Vzz_axis": "towards a neighbouring Co", "isotope": "69Ga", "quadrupole_coupling_size_MHz": 58.2, "highest_NQR_line_MHz": 29.2}, "Ga2": {"Vzz_1e21_V_per_m2": 6.51, "asymmetry": 0.39, "Vzz_axis": "along a", "isotope": "69Ga", "quadrupole_coupling_size_MHz": 26.9, "highest_NQR_line_MHz": 13.8}, "Ga3": {"Vzz_1e21_V_per_m2": 5.35, "asymmetry": 0.89, "Vzz_axis": "at 86° to its shortest bond (to Co)", "isotope": "69Ga", "quadrupole_coupling_size_MHz": 22.1, "highest_NQR_line_MHz": 12.4}}}, "structure": {"cell": {"a": 7.533, "b": 3.957, "c": 6.667}, "sites": [["Y", "2e", 0.25, 0, 0.3768], ["Co", "2e", 0.25, 0, 0.8087], ["Ga", "2a", 0, 0, 0], ["Ga", "2f", 0.25, 0.5, 0.0471], ["Ga", "4j", 0.0703, 0.5, 0.6837]], "relaxed_in": "r²SCAN", "starting_structure": "a calculated one from the Alexandria database"}, "ground_state": {"method": "r²SCAN", "program": "dft", "energy_above_hull_meV_per_atom": 34, "magnetic_order": "none"}, "notes_on_the_results": {"notes": ["By Löwdin's projections, Ga1's p orbital along the axis of Vzz holds 0.83 electrons, and the two across it 0.65 each on average; Ga2's p orbital along the axis of Vzz holds 0.63 electrons, and the two across it 0.78 each on average; Ga3's p orbital along the axis of Vzz holds 0.69 electrons, and the two across it 0.80 each on average. These counts move charge from anions to cations, so they compare only between sites with like neighbours, and to about 0.03 electron. In our tests an imbalance of under 0.2 electron followed the gradient poorly.", "At Y and Co, a coarser mesh of k-points may change the gradient by up to a quarter, or by 0.04 × 10²¹ V/m² where it is small.", "Where the asymmetry is near 1, Vzz's sign and axis say little.", "The remaining notes are on the crystal's structure and ground state.", "Another structure of this formula, one built by analogy with a form of SmCoGa₄, in space group Cmcm, lies 16 meV per atom below the crystal."]}, "run_times": {"this_property": ["r²SCAN single point with electric field gradients (12 atoms, 924 k-points): 15 s on 16 vCPUs (AMD EPYC).", "r²SCAN single point with electric field gradients (12 atoms, 450 k-points): 50 s on 4 vCPUs (Intel Xeon).", "r²SCAN single point (12 atoms, 450 k-points): 57 s on 4 vCPUs (Intel Xeon).", "Together these used 11 vCPU-minutes."]}}